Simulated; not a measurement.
{"material": "amorphous SiO₂/largely crystalline HfO₂ with an oxide layer of Dy, at 10.9×10¹⁴ cations/cm²", "family": "thinner and thicker dipole layers between amorphous silica and largely crystalline hafnia", "design": {"dopant": "Dy", "codopant": null, "share": 50, "cations": 12}, "added_cations_1e14_per_cm2": {"Dy": 10.88}, "method": "Learned potentials made this structure. NEP89 quenched the two films, and PET-MAD relaxed them, and then, with every mass set to 25 u, melted the middle of the stack at 5000 K, held it at 3200 K for 4.5 ps, cooled it to 1400 K in 9 ps and then to 100 K, and relaxed it. r²SCAN in our DFT code at 500 eV (PAW, Γ point, dipole correction) then relaxed it for up to 12 steps, towards 0.12 eV/Å. Atoms tagged 0 stayed where the potentials put them, and those tagged 2 moved as one body. The undoped stacks' and crystalline oxides' values were calculated beforehand in our DFT code, with the same PAW files. A threshold shift is the vacuum step of a blank, which is the same stack with a layer of HfO₂, less this stack's. The learned potential is poor for open 4f shells, so it melted Y in place of Dy, and only the DFT relaxation tells the two apart. There Dy is trivalent, with its 4f electrons held in the core, so their levels are left out of the gap. The blank's layer has as many cations as this one. What HSE06 adds to the blank is taken from a blank with eight. No cell was tested for whether bonds still join the silica to the hafnia.", "check_against_measurements": "At this dose the method failed its check. With La, Al and Y, mean shifts from the blank were 0.37 V off, where predicting no shift gives 0.29, though the three came out in the measured order. From the stack with no layer, which wasn't the check's zero, they were 0.20 V off. The measured values were interpolated or scaled from other doses, and the other elements and quantities are unchecked at this one. Measured with Dy alone, in other stacks: about −0.25 V from a 1 nm cap, of which an unknown share reached the interface (Van Elshocht et al., Journal of Vacuum Science and Technology B 27, 209, 2009).", "limits": "There is no silicon channel, gate metal or fixed charge, and the layer was put at the interface by hand. The potentials have no explicit long-range electrostatics. PET-MAD's energies favour large dipoles more than r²SCAN's do, so it probably exaggerates differences between layers. The slab's free faces can set its gap. The melt's height is fixed by an assumed volume for each oxide, which the added thickness mostly repeats.", "note": "This is one small glass. Its step scatters from glass to glass by 0.6 to 1.2 V, depending on the layer, so only the mean of many is a prediction. A state's shares are as our DFT code divides it among the atoms, and another division would give other shares.", "caution": "Some of these results are doubtful; see the notes after them.", "zero_of_the_shifts": "The blank only adds HfO₂ to HfO₂, which should shift nothing, yet its vacuum step lies 0.41 ± 0.05 V from that of the stack with no layer, for an unknown cause. So the zero of these shifts is unsure by about that much, and those from the blank were mostly more negative than the measured ones.", "threshold_shift_of_all_cells_V": {"mean": -0.648, "standard_error": 0.07, "cells": 127, "mean_from_the_stack_with_no_layer": -0.243}, "r2SCAN": {"vacuum_step_hafnia_less_silica_eV": -0.733, "slab_gap_eV": 4.089, "highest_filled_state_shares": {"O": 0.94, "Si": 0.0, "Hf": 0.01, "Dy": 0.05}, "lowest_empty_state_shares": {"O": 0.59, "Si": 0.05, "Hf": 0.06, "Dy": 0.3}, "threshold_shift_V": -0.94, "largest_force_left_eV_per_angstrom": 0.097, "dopants": {"Dy": {"effective_coordination_number": 5.42, "oxygen_bond_angstrom": 2.266, "share_of_its_oxygens_on_Si": 0.41, "share_of_its_oxygens_on_Hf": 0.54}}, "Si_O_Si_bridges": 41, "oxygens_on_one_Si": 14, "O_O_bonds": 0}, "structure_from_the_learned_potentials": {"cell_angstrom": [10.5, 10.5, 31.0], "elements": "O O O O O Si Si O Si Si Si Si O O O O O O Si O O O Si O Si Si O Si Si O O O O O O Si O O O O Si O O O O Si Si Si O O O Si Si Si O O O O O O O Si O O O Si O O Si Si O O Hf O O O Hf Hf O O O O Hf O O Hf O O Hf O Hf O O O Hf O O O O O Hf Hf O O O O O O O Hf O O O O O O O Hf Hf Hf Hf O O O O O Hf O O Hf Hf O O Hf Hf O O Hf Hf O Hf Hf O O Dy Dy O O O Dy O Dy Dy O Dy Dy O O Dy O Dy Dy O O O Dy O O Dy O O O O O", "tags": "000111011101001011000011101100111010001100010100101011000010011110001111122112112121112111222211122221122222211211121122211122222212112112111221111111111111111111111111111111", "positions_angstrom": [[0.65, 7.372, 8.923], [7.923, 1.244, 9.152], [8.606, 9.774, 6.139], [5.008, 6.527, 19.737], [2.853, 9.598, 10.998], [7.958, 6.635, 10.275], [7.054, 9.508, 6.582], [6.649, 6.922, 11.165], [8.049, 2.84, 9.516], [5.76, 6.743, 12.487], [3.577, 5.791, 7.514], [0.026, 7.593, 16.064], [9.646, 9.429, 8.447], [1.666, 3.479, 5.587], [8.919, 7.905, 10.412], [0.365, 2.667, 7.685], [8.131, 4.119, 12.977], [2.549, 5.676, 11.678], [6.63, 6.561, 7.317], [2.725, 1.775, 7.209], [2.504, 6.864, 6.915], [7.392, 6.573, 8.762], [3.614, 9.182, 12.38], [1.347, 1.219, 11.744], [5.624, 3.76, 11.421], [6.426, 0.661, 8.889], [5.794, 0.538, 10.393], [9.161, 4.108, 11.774], [10.016, 9.482, 6.879], [9.395, 3.806, 5.814], [9.212, 2.912, 10.636], [8.89, 5.423, 10.821], [6.978, 0.036, 12.921], [0.58, 0.2, 6.696], [5.642, 2.385, 12.328], [1.262, 1.297, 7.698], [8.175, 3.65, 8.127], [7.003, 2.709, 5.888], [6.784, 3.551, 10.309], [4.324, 3.995, 10.535], [0.353, 3.848, 6.538], [1.536, 0.612, 9.127], [5.041, 6.431, 7.606], [4.475, 0.109, 12.603], [3.737, 4.37, 6.768], [3.081, 2.426, 16.622], [5.783, 1.675, 6.197], [3.136, 2.977, 6.203], [5.551, 5.052, 12.515], [4.432, 2.27, 5.47], [2.7, 9.275, 13.708], [7.929, 3.869, 6.541], [2.885, 4.759, 10.411], [1.543, 0.006, 10.627], [6.676, 9.743, 8.155], [6.801, 7.912, 6.412], [5.627, 1.62, 7.832], [6.175, 0.134, 5.756], [10.072, 7.02, 17.6], [0.434, 5.36, 7.155], [0.163, 8.031, 6.462], [10.18, 8.491, 9.635], [0.36, 9.432, 10.751], [4.564, 7.866, 12.309], [2.859, 4.019, 16.807], [0.928, 6.899, 7.368], [2.892, 5.455, 8.946], [7.207, 5.324, 6.43], [5.883, 0.765, 12.019], [1.415, 2.877, 11.88], [0.183, 3.855, 12.407], [10.079, 3.786, 17.951], [8.588, 9.125, 17.549], [1.484, 0.098, 23.517], [10.228, 8.203, 25.527], [6.7, 6.514, 21.78], [6.773, 7.782, 20.029], [3.231, 1.515, 24.0], [5.227, 9.111, 19.54], [10.24, 1.232, 21.843], [6.732, 0.145, 25.472], [1.516, 1.19, 19.838], [10.229, 6.763, 24.003], [4.989, 9.473, 15.591], [6.617, 3.963, 21.635], [8.36, 5.08, 21.4], [4.98, 7.878, 23.713], [1.325, 9.024, 19.569], [1.488, 10.349, 21.387], [4.947, 1.2, 19.997], [4.98, 9.351, 25.102], [8.491, 5.35, 23.518], [3.23, 0.146, 25.473], [8.477, 7.876, 23.716], [3.24, 2.463, 20.198], [3.181, 1.211, 21.865], [9.818, 0.28, 17.644], [6.726, 8.204, 25.53], [4.98, 2.629, 23.71], [6.732, 5.394, 25.472], [4.98, 4.101, 25.1], [1.567, 5.162, 21.411], [8.181, 3.789, 15.999], [10.233, 5.394, 25.477], [3.23, 5.396, 25.475], [3.231, 8.206, 25.528], [8.491, 0.098, 23.518], [1.483, 5.348, 23.518], [10.232, 0.144, 25.475], [10.279, 7.736, 20.265], [1.776, 3.876, 19.657], [8.481, 2.627, 23.715], [3.228, 6.44, 21.848], [7.342, 10.362, 16.625], [1.365, 6.455, 19.817], [1.48, 7.876, 23.716], [8.39, 1.363, 19.848], [3.319, 8.086, 19.389], [3.229, 6.766, 24.002], [6.728, 6.765, 24.003], [1.481, 9.351, 25.103], [6.326, 5.441, 16.706], [10.185, 4.124, 21.439], [3.337, 1.732, 18.067], [4.985, 0.102, 23.517], [10.232, 2.954, 25.524], [8.481, 9.35, 25.102], [6.729, 2.955, 25.526], [1.483, 2.626, 23.713], [1.483, 4.1, 25.102], [8.544, 10.486, 21.367], [3.233, 2.954, 25.527], [6.829, 9.223, 21.503], [4.9, 5.187, 21.399], [6.73, 1.517, 24.002], [10.297, 6.569, 21.903], [10.263, 9.221, 21.638], [8.484, 4.1, 25.102], [5.036, 10.28, 21.4], [6.756, 1.237, 21.844], [6.635, 2.51, 20.098], [10.232, 1.513, 24.001], [4.982, 5.351, 23.516], [3.256, 3.905, 21.681], [3.032, 1.083, 14.107], [4.635, 5.168, 17.856], [6.47, 2.076, 18.057], [1.852, 1.53, 15.972], [3.668, 6.244, 14.744], [3.275, 8.076, 15.778], [9.069, 8.295, 15.659], [5.2, 0.255, 17.581], [1.467, 0.045, 17.783], [6.573, 7.025, 13.858], [8.41, 2.031, 17.178], [2.129, 5.314, 13.77], [4.325, 2.006, 15.649], [0.684, 6.336, 15.29], [1.237, 5.218, 17.893], [7.207, 7.723, 18.012], [8.279, 5.364, 17.78], [6.871, 9.176, 14.658], [2.434, 3.035, 13.16], [4.849, 3.823, 19.679], [8.67, 9.074, 19.664], [6.863, 4.751, 14.642], [1.862, 3.46, 10.443], [3.359, 9.379, 17.837], [10.25, 2.65, 19.924], [1.126, 8.768, 16.282], [8.568, 6.491, 19.928], [3.264, 9.217, 21.228], [8.018, 3.992, 19.559], [3.1, 6.729, 17.766]]}, "structure_after_r2SCAN": {"cell_angstrom": [10.5, 10.5, 31.0], "elements": "O O O O O Si Si O Si Si Si Si O O O O O O Si O O O Si O Si Si O Si Si O O O O O O Si O O O O Si O O O O Si Si Si O O O Si Si Si O O O O O O O Si O O O Si O O Si Si O O Hf O O O Hf Hf O O O O Hf O O Hf O O Hf O Hf O O O Hf O O O O O Hf Hf O O O O O O O Hf O O O O O O O Hf Hf Hf Hf O O O O O Hf O O Hf Hf O O Hf Hf O O Hf Hf O Hf Hf O O Dy Dy O O O Dy O Dy Dy O Dy Dy O O Dy O Dy Dy O O O Dy O O Dy O O O O O", "tags": "000111011101001011000011101100111010001100010100101011000010011110001111122112112121112111222211122221122222211211121122211122222212112112111221111111111111111111111111111111", "positions_angstrom": [[0.65, 7.372, 8.923], [7.923, 1.244, 9.152], [8.606, 9.774, 6.139], [4.96, 6.566, 19.245], [2.899, 9.585, 10.813], [7.989, 6.609, 10.256], [7.054, 9.508, 6.582], [6.666, 6.852, 11.111], [8.03, 2.831, 9.494], [5.707, 6.658, 12.368], [3.577, 5.791, 7.514], [0.034, 7.672, 15.717], [9.646, 9.429, 8.447], [1.666, 3.479, 5.587], [8.922, 7.898, 10.419], [0.365, 2.667, 7.685], [8.001, 4.084, 12.816], [2.556, 5.579, 11.66], [6.63, 6.561, 7.317], [2.725, 1.775, 7.209], [2.504, 6.864, 6.915], [7.392, 6.573, 8.762], [3.628, 9.097, 12.184], [1.379, 1.18, 11.717], [5.543, 3.679, 11.305], [6.426, 0.661, 8.889], [5.748, 0.525, 10.338], [9.134, 4.084, 11.727], [10.016, 9.482, 6.879], [9.395, 3.806, 5.814], [9.196, 2.893, 10.595], [8.948, 5.408, 10.766], [7.053, 0.071, 12.786], [0.58, 0.2, 6.696], [5.577, 2.336, 12.257], [1.262, 1.297, 7.698], [8.175, 3.65, 8.127], [7.003, 2.709, 5.888], [6.729, 3.514, 10.227], [4.226, 3.822, 10.425], [0.353, 3.848, 6.538], [1.536, 0.612, 9.127], [5.041, 6.431, 7.606], [4.529, -0.028, 12.489], [3.737, 4.37, 6.768], [2.993, 2.489, 16.159], [5.783, 1.675, 6.197], [3.136, 2.977, 6.203], [5.434, 4.994, 12.337], [4.432, 2.27, 5.47], [2.645, 9.182, 13.449], [7.929, 3.869, 6.541], [2.839, 4.689, 10.369], [1.552, -0.029, 10.588], [6.676, 9.743, 8.155], [6.801, 7.912, 6.412], [5.627, 1.62, 7.832], [6.175, 0.134, 5.756], [10.034, 7.175, 17.263], [0.434, 5.36, 7.155], [0.163, 8.031, 6.462], [10.175, 8.484, 9.634], [0.373, 9.405, 10.758], [4.537, 7.774, 12.099], [2.696, 4.086, 16.192], [0.928, 6.899, 7.368], [2.892, 5.455, 8.946], [7.207, 5.324, 6.43], [5.886, 0.736, 11.948], [1.363, 2.866, 11.803], [0.124, 3.772, 12.402], [10.036, 3.864, 17.501], [8.587, 9.164, 17.144], [1.426, 0.141, 23.014], [10.17, 8.247, 25.024], [6.642, 6.558, 21.283], [6.718, 7.833, 19.552], [3.173, 1.558, 23.498], [5.176, 9.152, 19.093], [10.176, 1.281, 21.335], [6.674, 0.188, 24.969], [1.47, 1.245, 19.371], [10.171, 6.806, 23.501], [4.957, 9.503, 15.245], [6.563, 4.007, 21.158], [8.308, 5.124, 20.916], [4.922, 7.921, 23.21], [1.283, 9.067, 19.129], [1.424, 10.392, 20.909], [4.89, 1.236, 19.492], [4.922, 9.394, 24.599], [8.433, 5.393, 23.015], [3.172, 0.189, 24.97], [8.419, 7.919, 23.213], [3.189, 2.516, 19.732], [3.134, 1.256, 21.376], [9.796, 0.323, 17.235], [6.668, 8.247, 25.027], [4.922, 2.672, 23.207], [6.674, 5.437, 24.97], [4.923, 4.144, 24.598], [1.513, 5.199, 20.921], [8.133, 3.825, 15.66], [10.175, 5.438, 24.974], [3.173, 5.439, 24.972], [3.173, 8.249, 25.025], [8.434, 0.141, 23.015], [1.425, 5.391, 23.015], [10.175, 0.187, 24.972], [10.221, 7.777, 19.784], [1.749, 3.935, 19.155], [8.423, 2.67, 23.212], [3.175, 6.503, 21.32], [7.32, 10.407, 16.245], [1.285, 6.492, 19.352], [1.422, 7.919, 23.214], [8.326, 1.413, 19.327], [3.276, 8.13, 18.987], [3.171, 6.809, 23.5], [6.67, 6.808, 23.501], [1.423, 9.394, 24.6], [6.269, 5.426, 16.439], [10.138, 4.17, 20.933], [3.282, 1.877, 17.622], [4.927, 0.145, 23.014], [10.174, 2.997, 25.022], [8.423, 9.393, 24.6], [6.671, 2.998, 25.023], [1.425, 2.67, 23.21], [1.425, 4.143, 24.599], [8.49, 10.539, 20.876], [3.175, 2.997, 25.024], [6.782, 9.269, 21.032], [4.85, 5.232, 20.913], [6.672, 1.56, 23.499], [10.225, 6.607, 21.409], [10.2, 9.267, 21.159], [8.426, 4.143, 24.599], [4.991, 10.332, 20.919], [6.698, 1.285, 21.338], [6.573, 2.565, 19.619], [10.174, 1.556, 23.498], [4.924, 5.394, 23.013], [3.199, 3.955, 21.212], [2.954, 0.997, 13.782], [4.501, 5.202, 17.418], [6.395, 2.16, 17.577], [1.788, 1.529, 15.571], [3.834, 6.192, 14.602], [3.272, 8.111, 15.483], [9.088, 8.324, 15.237], [5.153, 0.328, 17.158], [1.434, 0.106, 17.376], [6.516, 6.931, 13.734], [8.36, 2.028, 16.779], [2.239, 5.189, 13.786], [4.263, 2.062, 15.226], [0.747, 6.351, 15.093], [1.153, 5.303, 17.437], [7.153, 7.808, 17.521], [8.245, 5.387, 17.36], [6.876, 9.111, 14.402], [2.461, 3.018, 12.998], [4.794, 3.872, 19.215], [8.599, 9.125, 19.218], [6.635, 4.639, 14.441], [1.735, 3.456, 10.35], [3.321, 9.45, 17.43], [10.207, 2.696, 19.428], [1.123, 8.847, 15.889], [8.503, 6.534, 19.446], [3.215, 9.275, 20.78], [7.979, 4.024, 19.098], [3.017, 6.799, 17.371]]}, "notes_on_the_results": {"known_limit": "Where our DFT code holds a lanthanide's 4f shell in the core, it uses pslibrary's PAW files with an added f projector. That projector was set by agreement with VASP, so a repeat in VASP isn't wholly independent. "}, "run_times": ["melt and quench of 2 cells with the learned potential PET-MAD, 64 runs (174 atoms): 2,479 to 5,408 s each on 4 vCPUs (AMD EPYC, Intel Xeon).", "r²SCAN relaxation in our DFT code, 127 runs (174 atoms): 151 to 1,354 s each on 16 vCPUs (AMD EPYC, Intel Xeon).", "HSE06 single point in our DFT code, 4 runs (174 atoms): 646 to 1,273 s each on 16 vCPUs (AMD EPYC, Intel Xeon)."]}